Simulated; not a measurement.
{"formula": "Ba2CuO2Cl", "space_group": "R-3m", "property": "Seebeck coefficient against doping and temperature", "of": {"carriers": "holes"}, "method": {"name": "Boltzmann equation at a constant relaxation time, on r²SCAN's bands with spin–orbit coupling", "program": "The DFT code and BoltzTraP2 26.3.1", "known_error": "In our only tests with gaps over 1 eV in r²SCAN, on three oxides and TiCoSb, whose gaps reach 2.2 eV, it fell short of all 14 measured coefficients, typically by a third. Our checks add no k-points between the lines that a note describes, so a value can occasionally be off by several times what they show, above all where many bands cross near an edge, as in a supercell."}, "notes": ["Each mass is that of one parabolic band with as many holes and the same conductivity or Seebeck coefficient.", "While one sign of carrier conducts, the coefficient depends on how the relaxation time changes with energy, and not on its length. The second set of values has scattering in proportion to the density of states, which in doped crystals missed measurements by more, nearly always falling short, and sometimes had the wrong sign.", "Doping only moves the Fermi level in the static crystal's bands, which is crude at 10²¹ per cm³. Phonon drag and polarons are left out, and whether the crystal can be so doped or so heated isn't calculated.", "The remaining notes are on the crystal's structure and ground state.", "r²SCAN puts Cu's and Ag's filled d levels too high, so such a compound's gap is typically 0.8 to 1.5 eV too narrow, and can close."], "caution": "Some of these results are doubtful; see the notes after them.", "structure": {"cell": {"a": 4.282, "c": 28.382}, "sites": [["Ba", "6c", 0, 0, 0.2456], ["Cu", "3a", 0, 0, 0], ["O", "6c", 0, 0, 0.063], ["Cl", "3b", 0, 0, 0.5]], "relaxed_in": "r²SCAN", "starting_structure": "a measured one from the Crystallography Open Database"}, "values": {"net_doping_per_cm3": [1e+18, 1e+19, 1e+20, 1e+21], "seebeck_coefficient_microvolt_per_K": {"300 K": [834, 636, 437, 237], "600 K": [868, 669, 470, 270], "900 K": [877, 679, 480, 280]}, "seebeck_coefficient_with_scattering_by_density_of_states_microvolt_per_K": {"300 K": [856, 658, 459, 258], "600 K": [873, 675, 476, 274], "900 K": [881, 682, 484, 283]}, "seebeck_coefficient_by_axis_microvolt_per_K": {"a": {"300 K": [836, 637, 439, 239], "600 K": [868, 670, 471, 270], "900 K": [877, 679, 480, 279]}, "c": {"300 K": [780, 581, 382, 180], "600 K": [850, 651, 453, 257], "900 K": [891, 693, 495, 298]}}, "conductivity_over_relaxation_time_1e18_per_ohm_m_s": {"300 K": [0.0021, 0.021, 0.2, 2.0], "600 K": [0.0017, 0.017, 0.17, 1.7], "900 K": [0.0015, 0.015, 0.15, 1.4]}, "conductivity_over_relaxation_time_by_axis_1e18_per_ohm_m_s": {"a": {"300 K": [0.003, 0.03, 0.3, 2.9], "600 K": [0.0026, 0.026, 0.26, 2.5], "900 K": [0.0022, 0.022, 0.22, 2.1]}, "c": {"300 K": [0.00015, 0.0015, 0.015, 0.14], "600 K": [9.4e-05, 0.00094, 0.0093, 0.088], "900 K": [7.9e-05, 0.00079, 0.0079, 0.077]}}, "fermi_level_below_the_valence_band_top_eV": {"300 K": [-0.2, -0.14, -0.08, -0.02], "600 K": [-0.44, -0.32, -0.2, -0.08], "900 K": [-0.69, -0.51, -0.33, -0.15]}, "conductivity_mass_in_electron_masses": {"300 K": [14, 14, 14, 14], "600 K": [16, 16, 16, 16], "900 K": [19, 19, 19, 20]}, "seebeck_mass_in_electron_masses": {"300 K": [14, 14, 14, 13], "600 K": [9.1, 9.1, 9.0, 8.6], "900 K": [6.5, 6.5, 6.5, 6.2]}, "highest_power_factor_over_relaxation_time_1e10_W_per_m_K2_s": {"300 K": 11, "600 K": 12, "900 K": 11}, "doping_at_that_power_factor_per_cm3": {"300 K": 1e+21, "600 K": 1e+21, "900 K": 1e+21}, "seebeck_coefficient_at_that_power_factor_microvolt_per_K": {"300 K": 237, "600 K": 270, "900 K": 280}, "gap_of_these_bands_eV": 2.58}, "ground_state": {"method": "r²SCAN", "program": "dft", "energy_above_hull_meV_per_atom": 0, "magnetic_order": "none"}, "notes_on_the_results": {"notes": ["The holes are so heavy that they may hop rather than move in bands, which the calculation assumes.", "The bands have a gap of 2.58 eV, against a gap of 2.59 eV without spin–orbit coupling.", "Within 0.3 eV of their top, the valence bands have maxima at the zone-boundary point k = (0.5, 0, 0.5) (3 valleys) and at a point near k = (0.33, 0.33, 0) (2 valleys, 0.07 eV lower). Here k is in the reciprocal axes of the conventional cell. Valleys with a barrier of under 15 meV between them count as one. Where two bands cross, the interpolation can make the crossing look like a valley.", "The sums count the calculated bands' states within 1.2 eV of the band edges, with BoltzTraP2's limit on the Fermi function's argument (fd._FD_XMAX) set to 60. For the second set, our script finds the mean squared velocity at each energy in bins of 0.005 meV, on up to eight randomly shifted k-meshes.", "BoltzTraP2 interpolated the bands from 586 k-points that symmetry leaves distinct, and misses further points near the edges by about 1 meV. The crystal's lattice planes lie up to 9.5 Å apart, so each k-point near a band edge was put on a line of 16 across the zone, at right angles to those planes. As a check, the sums were repeated with lines of half as many, and with a Fourier series that is smoother from one line to the next, each time with other random shifts. That changes the given tables of Seebeck coefficients and conductivities by 1% or less, with a coefficient's size taken as at least 86 μV/K and at most 500.", "The values without an axis are for grains of all orientations side by side. It can conduct under 5% as well along c as it does at best, so the coefficient there is of little use.", "The highest power factor is sought among the dopings of 10¹⁷ to 10²¹ per cm³ that give the coefficient the carriers' own sign, and leave the Fermi level within 0.5 eV of the gap. At 300, 600 and 900 K it is still rising at one of those limits."]}, "run_times": {"this_property": ["r²SCAN+SOC single point with band energies, 2 runs (6 atoms, 81 k-points): 5 s (bands at 42 k-points) and 13 s (bands at 97 k-points) on 16 vCPUs (AMD EPYC).", "r²SCAN+SOC single point with band energies, 2 runs (6 atoms, 81 k-points): 81 s (bands at 240 k-points) and 2.3 min (bands at 241 k-points) on 4 vCPUs (Intel Xeon).", "BoltzTraP2, band interpolation and Boltzmann transport, 3 runs (6 atoms, 6 bands): from 15 s (298 irreducible k-points) to 19 s (586 irreducible k-points) on 4 vCPUs (AMD EPYC), summing to 50 s.", "BoltzTraP2, band interpolation and search for valleys (6 atoms, 6 bands, 111 irreducible k-points): 3 s on 4 vCPUs (AMD EPYC).", "Together these used 23 vCPU-minutes."]}}